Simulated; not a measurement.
{"formula": "MnGeO3", "space_group": "Pmma", "property": "electric field gradients and quadrupole couplings", "method": {"name": "r²SCAN+U (U = 1.7 eV on Mn)", "program": "dft", "known_error": "In our tests on 74 crystals, none a known magnet or with a U, 83 quadrupole couplings lay typically 10% from the measured ones, but small ones can be far off, and in four salts with nearly degenerate d orbitals Fe's Mössbauer splittings were mostly 1.6 to 3 times too large."}, "notes": ["The gradients are for atoms at rest. Vzz is the tensor's principal value of largest size. A coupling is the size of eQVzz/h, for the isotope's tabulated quadrupole moment Q (Stone, IAEA, INDC(NDS)-0833, 2021). A site's number counts its element's sites in the structure's order.", "The gradients are those of the magnetic state, whose order, uneven filling of the orbitals or slight distortion can give a site a gradient or an asymmetry that the structure's symmetry forbids. Where it makes a site's atoms differ, the largest is given. An NQR line leaves out the hyperfine field of that order, which would split it.", "The remaining notes are on the crystal's structure and ground state.", "In our tests on oxides of divalent Mn or Ni, the gap in r²SCAN with a U was mostly too narrow, by up to 1.8 eV.", "r²SCAN+U can choose the wrong magnetic order, or give one to a crystal that really has none."], "caution": "Some of these results are doubtful; see the notes after them.", "structure": {"cell": {"a": 7.106, "b": 2.885, "c": 5.019}, "sites": [["Mn", "2e", 0.25, 0, 0.4506], ["Ge", "2b", 0, 0.5, 0], ["O", "2f", 0.25, 0.5, 0.1511], ["O", "4i", 0.0526, 0, 0.7635]], "relaxed_in": "r²SCAN+U (U = 1.7 eV on Mn)", "starting_structure": "a calculated one from the Materials Cloud three-dimensional crystals database, as copied in the data set Massive Atomic Diversity"}, "values": {"sites": {"Mn": {"Vzz_1e21_V_per_m2": -6.8, "asymmetry": 0.98, "isotope": "55Mn", "quadrupole_coupling_size_MHz": 54.3, "highest_NQR_line_MHz": 14.4}, "Ge": {"Vzz_1e21_V_per_m2": -3.87, "asymmetry": 0.54, "isotope": "73Ge", "quadrupole_coupling_size_MHz": 18.3, "highest_NQR_line_MHz": 2.98}, "O1": {"Vzz_1e21_V_per_m2": -8.34, "asymmetry": 0.6, "isotope": "17O", "quadrupole_coupling_size_MHz": 5.16, "highest_NQR_line_MHz": 1.46}, "O2": {"Vzz_1e21_V_per_m2": -8.6, "asymmetry": 0.72, "isotope": "17O", "quadrupole_coupling_size_MHz": 5.32, "highest_NQR_line_MHz": 1.47}}}, "ground_state": {"method": "r²SCAN+U", "program": "dft", "energy_above_hull_meV_per_atom": 67, "magnetic_order": "antiferromagnetic"}, "notes_on_the_results": {"notes": ["By Löwdin's projections, Mn's d orbitals hold 5.24 electrons, and dxy + dx²−y² − (dxz + dyz)/2 − dz² is −0.04, with z along the axis of Vzz. These counts move charge from anions to cations, so they compare only between sites with like neighbours, and to about 0.03 electron. A positive imbalance makes Vzz more positive, but uneven p orbitals, which aren't counted, often outweigh it.", "Where the asymmetry is near 1, Vzz's sign and axis say little.", "The remaining notes are on the crystal's structure and ground state.", "The crystal's relaxation began in space group Cmcm with 10 atoms in the primitive cell, and didn't keep that symmetry.", "The crystal lies 67 meV per atom above another structure of this formula, one from the Materials Project in space group C2/c."]}, "run_times": {"this_property": ["r²SCAN+U single point with electric field gradients (20 atoms, 240 k-points, spin-polarised): 3.8 min on 4 vCPUs (Intel Xeon).", "r²SCAN+U single point (20 atoms, 240 k-points, spin-polarised): 5.7 min on 4 vCPUs (Intel Xeon).", "Together these used 38 vCPU-minutes."]}}